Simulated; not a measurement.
{"formula": "Ta5As4", "space_group": "I4/m", "property": "surface energy and work function", "of": {"face": "(1 0 0)", "termination": "As, with Ta at 0.87 Å beneath it as cut"}, "method": {"name": "r²SCAN on a slab", "program": "dft", "known_error": "In our r²SCAN tests, work functions were 0.2 eV too low on average and up to 0.7 (37 faces of 16 crystals), and five elements' mean surface energies within 21% of measurement; compounds' are untested."}, "notes": ["The surface stress is rough: in our test on one face of a metal, it went from 0.8 to 1.9 N/m with the mesh and the thickness.", "The cut isn't flat, but goes round some atoms.", "The cut breaks 11.8 Ta–As (2.63 Å) and 11.8 Ta–Ta (3.10 Å) bonds per nm², for the two new faces together.", "The slab is bare and stoichiometric. A learned potential (PET-OMat) chose its cut and starting positions, from which r²SCAN relaxed it. A reconstruction may have been missed, and no other thickness was tried.", "The values leave out spin–orbit coupling."], "values": {"surface_energy_J_per_m2": 1.57, "work_function_eV": 3.81, "tensile_surface_stress_averaged_over_directions_N_per_m": -0.1, "outer_atoms_move_out_from_slab_middle_A": {"As": -0.04}}, "structure": {"cell": {"a": 9.837, "c": 3.446}, "sites": [["Ta", "2a", 0, 0, 0], ["Ta", "8h", 0.3054, 0.3686, 0], ["As", "8h", 0.0526, 0.2826, 0]], "relaxed_in": "r²SCAN", "starting_structure": "a measured one from the Crystallography Open Database", "slab": {"atoms": 27, "thickness_A": 14.8, "surface_cell": {"a": 3.45, "b": 9.84, "gamma": 90.0}}}, "ground_state": {"method": "r²SCAN", "program": "dft", "energy_above_hull_meV_per_atom": 0, "magnetic_order": "none"}, "run_times": {"this_property": ["The learned potential PET-OMat, first guess at the structure, which DFT may not use (9 atoms): 7 s on 4 vCPUs (Intel Xeon).", "The learned potential PET-OMat, screening and relaxations of candidate slabs, 3 runs (at most 112 atoms): from 41 s (1 face) to 3.7 min (14 faces) on 16 vCPUs (AMD EPYC), summing to 5.1 min.", "r²SCAN relaxation in a fixed cell, 3 runs (cell with vacuum): from 37 s (18 atoms, 66 k-points, 5 steps) to 90 s (36 atoms, 33 k-points, 6 steps) on 16 vCPUs (AMD EPYC), summing to 2.8 min.", "r²SCAN single point, 6 runs: from 34 s (18 atoms, 128 k-points, cell with vacuum) to 1.7 min (36 atoms, 64 k-points, cell with vacuum) on 16 vCPUs (AMD EPYC), summing to 4.7 min.", "Together these used 3.4 vCPU-hours.", "These runs were for 3 cuts of its faces together."]}}